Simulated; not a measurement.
{"formula": "TlNiInCl6", "space_group": "P312", "property": "Bader charges", "method": {"name": "r²SCAN+U+rVV10 (U = 2.4 eV on Ni), with Bader's analysis of the density", "program": "our DFT code", "known_error": "In our tests on over 100 crystals, our DFT code's and VASP's mean charges of an element differed by 0.01 e in the median, and by about 0.3 e at most, in perchlorates, where our DFT code's match a calculation with all the electrons."}, "notes": ["A Bader charge is not an oxidation state: in a salt it's usually smaller, and in an alloy it also counts how the atoms share the space.", "Our own script averages the atoms' charges, and gives any maximum of the density on a bond between two like atoms of a non-metal or metalloid to those atoms.", "The values leave out spin–orbit coupling.", "The remaining notes are on the crystal's structure and ground state.", "In our tests on five chlorides and bromides, the gap in r²SCAN with a U was up to 1.5 eV too narrow.", "r²SCAN+U+rVV10 can choose the wrong magnetic order, or give one to a crystal that really has none."], "values": {"mean_charges_e": {"Tl": 0.8, "Ni": 1.19, "In": 1.75, "Cl": -0.62}, "mean_basin_volumes_Å3": {"Tl": 33.1, "Ni": 10.2, "In": 13.6, "Cl": 30.2}}, "structure": {"cell": {"a": 6.38, "c": 7.031}, "sites": [["Tl", "1a", 0, 0, 0], ["Ni", "1d", "1/3", "2/3", 0.5], ["In", "1f", "2/3", "1/3", 0.5], ["Cl", "6l", 0.013, 0.3733, 0.7004]], "relaxed_in": "r²SCAN+U+rVV10 (U = 2.4 eV on Ni)", "starting_structure": "a calculated one from the Alexandria database"}, "ground_state": {"method": "r²SCAN+U+rVV10", "program": "our DFT code", "energy_above_hull_meV_per_atom": 28, "magnetic_order": "antiferromagnetic"}, "notes_on_the_results": {"notes": ["The basins leave out 4% of the cell, where the density is under 0.001 electrons per bohr³."]}, "run_times": {"this_property": ["Our DFT code, r²SCAN+U+rVV10 single point with Bader charges (18 atoms, 96 k-points, spin-polarised): 69 s on 16 vCPUs (Intel Xeon)."]}}